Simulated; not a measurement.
{"what": "Decomposition of SiI4 in the gas", "formula": "SiI4", "about": "The first step by which one uncharged molecule falls into two, in the gas, which competes with atomic layer deposition. Routes of several steps, chains of radicals, reactions between molecules and those on surfaces weren't searched, and any of them can be far faster. The molecule is a precursor, a co-reactant or a possible by-product of a cycle that deposits a conductor, and may never have been made. Formulas show which atoms are joined, and no multiple bonds.", "method": {"program": "The DFT code, in Gaussian basis sets, with all electrons and scalar relativity (X2C), but for the values that are marked as in plane waves.", "search": "The learned potential OrbMol-v2 searched each species' shapes, conformers and spins. It also ranked the breaking of every bond outside a ring, and the usual eliminations, in which an atom or group moves through a ring of up to six to another that then leaves. It sought the saddles of up to six with low products. DFT followed the loss of each ligand from a metal, and what the potential found likeliest of the rest. Retro-ene steps, those that break two bonds of a ring, and most within one alkyl group weren't searched.", "structures": "The lowest few forms of each low spin, and the saddles, were relaxed in PBE0-D3(BJ), which also gave the harmonic vibrations. That used x2c-TZVPPall on C and H, and the energies' basis on other atoms.", "energies": "Single points on those structures, each with a search for lower electronic states, in x2c-TZVPPall (quadruple zeta from K on) with added diffuse functions, and with no counterpoise correction. Open shells are unrestricted, and so is a singlet where that lowers it. Each species has the spin that is lowest in ωB97M-V, which is the main method, and a saddle has the molecule's. ωB97M(2) is a double hybrid, which can fail badly for a partly filled d shell.", "CCSD(T)": "On restricted Hartree–Fock orbitals, in x2c-TZVPPall, plus MP2's change on going to x2c-QZVPPall with added diffuse functions. Hf to Hg instead have cc-pwCVTZ-PP and cc-pwCVQZ-PP, with core potentials. The valence is correlated, with any shells just under it. It isn't extrapolated to a complete basis.", "plane_waves": "Four functionals that are used on metals' surfaces are shown for comparison, and enter no rate. They are PAW single points on the same structures and spins, with 10 Å or more between periodic images, and cutoffs centred on 510 or 570 eV. RPBE has no dispersion, and optB88-vdW is close kin to rev-vdW-DF2, so their agreement shows little.", "thermal_terms": "An ideal gas of rigid rotors with unscaled harmonic vibrations, in one conformer. The entropy of modes under about 100 cm⁻¹ is damped by Grimme's formula. All the methods share these terms, and the spin–orbit shift.", "charges_and_bond_orders": "Intrinsic charges come from the DFT code's own form of intrinsic atomic orbitals, and bond orders are Wiberg–Mayer indices in similar orbitals.", "rates": "A channel with a saddle has transition-state theory's rate, with no tunnelling. One without is a rough ceiling, as no path was calculated: the equilibrium constant, times the rate at which its products would rejoin at every collision of hard spheres 5 Å across. That ceiling and kT/h cap every channel. A barrier to rejoining, a change of spin or the need to line up can make the real rate lower by powers of ten. Each is then slowed to 100 Pa of N2 by Lindemann and Hinshelwood's formula, with strong collisions and harmonic states. They're forward rates alone, and an error of 10 kJ/mol changes one 8-fold at 300 °C. The shared entropies' error can be tenfold too, and isn't in the spread."}, "check_against_measurements": "On 36 measured main-group bond enthalpies (nearly all to H, halogens or alkyls, and none of them to Ga or In), ωB97M-V is off by a mean of 10 kJ/mol (3.1%), and passes the marks that were set beforehand. Against 5 measured rates of silanes' and aluminium alkyls' eliminations at high pressure, the rates were off by a mean factor of 18.1 in ωB97M-V, 19.8 in PBE0-D3(BJ) and 86.0 in r²SCAN-D4. As free-energy barriers, in ωB97M-V, 8 differences between them of over 0.2 eV (0.68 on average) were 29% off, and 100% had the right sign. So ωB97M-V missed our pass mark (tenfold, with differences under 50% off and 85% right in sign). No transition metal's rate was checked, nor the slowing at low pressure.", "searched": {"starts_of_the_molecule": 16, "channels_ranked_by_the_learned_potential": 2, "saddles_sought": 1, "saddles_that_it_found": 1}, "channels": [{"reaction": "SiI4 → SiI3 + I", "how": "a covalent bond breaks", "products_less_the_molecule": {"enthalpy_at_298_K_kJ_per_mol": {"ωB97M-V": 263.0, "PBE0-D3(BJ)": 262.6, "r²SCAN-D4": 251.2, "ωB97M(2)": 275.0, "CCSD(T)": 269.9}, "agreement": "They agree on its sign, and span 24 kJ/mol, or 9% of ωB97M-V's.", "the_same_in_plane_waves": {"rev-vdW-DF2": 249.7, "r²SCAN+rVV10": 254.7, "optB88-vdW": 246.6, "RPBE": 219.8}, "spin–orbit_shift_within_those_kJ_per_mol (self-consistent two-component PBE0's)": -31.6, "PBE0-D3(BJ)_entropy_at_298_K_and_1_bar_J_per_mol_K": 154}, "ceiling_on_the_forward_rate_at_300_°C": {"log10_per_s_in_100_Pa_of_N2": {"ωB97M-V": -8.5, "PBE0-D3(BJ)": -8.4, "r²SCAN-D4": -7.5, "ωB97M(2)": -9.4, "CCSD(T)": -9.0}, "in_ωB97M-V": {"at_high_pressure": {"log10_per_s": -6.2, "Arrhenius_energy_kJ_per_mol": 264, "log10_of_the_prefactor_per_s": 17.9}, "log10_of_the_share_of_10_Pa_of_this_reactant_that_this_step_alone_would_split_at_equilibrium": -5.9}}}, {"reaction": "SiI4 → SiI2 + I2", "how": "an elimination", "products_less_the_molecule": {"enthalpy_at_298_K_kJ_per_mol": {"ωB97M-V": 270.6, "PBE0-D3(BJ)": 285.4, "r²SCAN-D4": 282.9, "ωB97M(2)": 280.5, "CCSD(T)": 277.8}, "agreement": "They agree on its sign, and span 15 kJ/mol, or 5% of ωB97M-V's.", "the_same_in_plane_waves": {"rev-vdW-DF2": 243.1, "r²SCAN+rVV10": 285.6, "optB88-vdW": 240.8, "RPBE": 220.3}, "spin–orbit_shift_within_those_kJ_per_mol (self-consistent two-component PBE0's)": -2.4, "PBE0-D3(BJ)_entropy_at_298_K_and_1_bar_J_per_mol_K": 179}, "saddle": "The learned potential found a saddle, but neither PBE0-D3(BJ) nor ωB97M-V gave one from it that joins these. It has no rate."}], "these_channels_together": {"conditions": "10 Pa of the vapour in 100 Pa of N2. In ωB97M-V at 300 °C the fastest is SiI4 → SiI3 + I, which has only a ceiling. It's for single molecules, with no oligomer counted.", "fastest_of_them_at_300_°C": "the same in every method", "log10_of_the_ceiling_on_the_forward_rate_per_s": {"100 °C": {"ωB97M-V": -20.2, "PBE0-D3(BJ)": -20.1, "r²SCAN-D4": -18.7, "ωB97M(2)": -21.7, "CCSD(T)": -21.1}, "200 °C": {"ωB97M-V": -13.0, "PBE0-D3(BJ)": -13.0, "r²SCAN-D4": -11.9, "ωB97M(2)": -14.2, "CCSD(T)": -13.7}, "300 °C": {"ωB97M-V": -8.5, "PBE0-D3(BJ)": -8.4, "r²SCAN-D4": -7.5, "ωB97M(2)": -9.4, "CCSD(T)": -9.0}, "400 °C": {"ωB97M-V": -5.4, "PBE0-D3(BJ)": -5.4, "r²SCAN-D4": -4.6, "ωB97M(2)": -6.2, "CCSD(T)": -5.8}}, "spread_across_methods_in_powers_of_ten": {"100 °C": 3.1, "200 °C": 2.3, "300 °C": 1.9, "400 °C": 1.6}, "°C_at_which_the_ceiling_on_the_forward_rate_reaches_0.01_per_s": {"ωB97M-V": 565, "PBE0-D3(BJ)": 565, "r²SCAN-D4": 530, "ωB97M(2)": 605, "CCSD(T)": 585}, "°C_at_which_SiI4 → SiI3 + I_alone_would_split_1%_of_10_Pa_of_its_reactant_at_equilibrium": {"ωB97M-V": 565, "PBE0-D3(BJ)": 565, "r²SCAN-D4": 530, "ωB97M(2)": 605, "CCSD(T)": 590}}, "species": [{"species": "SiI4", "spin_in_ωB97M-V": "singlet", "in_PBE0-D3(BJ)": {"bond_lengths_Å": {"Si–I": [2.43]}, "dipole_moment_D": 0.0, "highest_filled_level_eV": -7.71, "orbital_gap_eV": 5.07, "zero_point_energy_kJ_per_mol": 10.8, "entropy_at_298_K_J_per_mol_K": 401, "atoms_Å": "I 0.000 0.000 0.000; Si 0.286 -0.755 -2.292; I -1.894 -1.104 -3.308; I 1.532 -2.842 -2.309; I 1.508 0.926 -3.551"}}, {"species": "I", "spin_in_ωB97M-V": "doublet"}, {"species": "SiI3", "spin_in_ωB97M-V": "doublet", "in_PBE0-D3(BJ)": {"bond_lengths_Å": {"Si–I": [2.44]}, "atoms_Å": "I 0.000 0.000 0.000; Si -1.176 -0.958 -1.918; I -1.330 -3.389 -1.709; I -3.401 0.029 -2.149"}}, {"species": "I2", "spin_in_ωB97M-V": "singlet", "in_PBE0-D3(BJ)": {"bond_lengths_Å": {"I–I": [2.65]}, "atoms_Å": "I 0.000 0.000 0.000; I 1.816 1.906 -0.337"}}, {"species": "SiI2", "spin_in_ωB97M-V": "singlet", "in_PBE0-D3(BJ)": {"bond_lengths_Å": {"Si–I": [2.48]}, "atoms_Å": "I 0.000 0.000 0.000; Si 0.788 -1.321 -1.940; I 0.036 -3.612 -1.382"}}], "relaxed_again_in_plane_waves": {"method": "From the same search, relaxed in rev-vdW-DF2 with the spin held, and with vibrations by finite differences. Its entropy is harmonic, at 1 bar, with softer modes raised to 50 cm⁻¹.", "species": [{"species": "SiI4", "in_rev-vdW-DF2": {"spin": "singlet", "entropy_at_298_K_J_per_mol_K": 419, "wavenumbers_cm⁻¹_(imaginary_as_negative)": "55 56 87 87 87 159 387 387 388"}}]}, "run_times": ["search over shapes, conformers and spins, with the learned potential OrbMol-v2, 4 runs (2 to 5 atoms): 8 to 12 s each on 4 vCPUs (AMD EPYC, Intel Xeon).", "rev-vdW-DF2 relaxations and vibrations in plane waves, in the DFT code (5 atoms): 392 s on 8 vCPUs (AMD EPYC).", "single points in four functionals in plane waves, in the DFT code, 6 runs (1 to 5 atoms): 63 to 297 s each on 8 vCPUs (AMD EPYC).", "PBE0-D3(BJ) relaxations and vibrations, in the DFT code (5 atoms): 451 s on 8 vCPUs (AMD EPYC).", "single points in four functionals, with PBE0's charges and bond orders, in the DFT code (5 atoms): 85 s on 8 vCPUs (AMD EPYC).", "survey of the ways to fall apart, with the learned potential OrbMol-v2 (5 atoms): 19 s on 4 vCPUs (AMD EPYC).", "PBE0 single points without and with spin–orbit coupling, in the DFT code, 5 runs (1 to 5 atoms): 5 to 49 s each on 4 vCPUs (AMD EPYC).", "CCSD(T) in a triple-zeta basis, and MP2 in a quadruple-zeta one, in the DFT code, 2 runs (4 to 5 atoms): 52 to 84 s each on 16 vCPUs (AMD EPYC).", "PBE0-D3(BJ) relaxations and vibrations, in the DFT code, 4 runs (1 to 4 atoms): 8 to 694 s each on 4 vCPUs (AMD EPYC).", "single points in four functionals, with PBE0's charges and bond orders, in the DFT code, 4 runs (1 to 4 atoms): 8 to 99 s each on 4 vCPUs (AMD EPYC).", "CCSD(T) in a triple-zeta basis, and MP2 in a quadruple-zeta one, in the DFT code (1 atoms): 5 s on 4 vCPUs (AMD EPYC).", "search for a saddle point, with the learned potential OrbMol-v2 (5 atoms): 68 s on 4 vCPUs (AMD EPYC).", "CCSD(T) in a triple-zeta basis, and MP2 in a quadruple-zeta one, in the DFT code, 2 runs (2 to 3 atoms): 7 to 9 s each on 8 vCPUs (AMD EPYC).", "PBE0-D3(BJ) saddle search and vibrations, in the DFT code (5 atoms): 1,534 s on 8 vCPUs (AMD EPYC).", "ωB97M-V saddle search, relaxations and vibrations, in the DFT code (5 atoms): 891 s on 8 vCPUs (AMD EPYC)."]}